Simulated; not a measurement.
{"formula": "TiNiGe2", "space_group": "P4/nmm", "property": "Bader charges", "method": {"name": "r²SCAN, with Bader's analysis of the density", "program": "our DFT code", "known_error": "In our tests on over 100 crystals, our DFT code's and VASP's mean charges of an element differed by 0.01 e in the median, and by about 0.3 e at most, in perchlorates, where our DFT code's match a calculation with all the electrons."}, "notes": ["Sites are numbered by element in the order of the structure's list, and are given only where an element's atoms differ by 0.05 e or more.", "A Bader charge is not an oxidation state: in a salt it's usually smaller, and in an alloy it also counts how the atoms share the space.", "Our own script averages the atoms' charges, and gives any maximum of the density on a bond between two like atoms of a non-metal or metalloid to those atoms.", "Electrons between the atoms, as in an electride, count as an atom's unless the density has a maximum there."], "caution": "The crystal's structure or ground state is in some doubt; see the notes after the results.", "values": {"mean_charges_e": {"Ti": 1.37, "Ni": -0.29, "Ge": -0.54}, "charges_of_unlike_sites_e": {"Ge1": -0.51, "Ge2": -0.57}, "mean_basin_volumes_Å3": {"Ti": 10.4, "Ni": 12.2, "Ge": 17.7}}, "structure": {"origin_choice": 2, "cell": {"a": 3.68, "c": 8.563}, "sites": [["Ti", "2c", 0.25, 0.25, 0.2599], ["Ni", "2a", 0.75, 0.25, 0], ["Ge", "2b", 0.75, 0.25, 0.5], ["Ge", "2c", 0.25, 0.25, 0.8248]], "relaxed_in": "r²SCAN", "starting_structure": "a calculated one from the Alexandria database"}, "ground_state": {"method": "r²SCAN", "program": "our DFT code", "energy_above_hull_meV_per_atom": 122, "magnetic_order": "ferromagnetic", "kind_of_order_is_decided_in_this_method": false}, "notes_on_the_results": {"notes": ["The remaining notes are on the crystal's structure and ground state.", "The magnetic order is undecided, since the lowest states are too close to rank with confidence. DFT often gives a metal weak moments that the real one lacks, so this one's may not be real."]}, "run_times": {"this_property": ["Our DFT code, r²SCAN single point with Bader charges (8 atoms, 784 k-points, spin-polarised): 76 s on 4 vCPUs (AMD EPYC)."]}}